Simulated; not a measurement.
{"formula": "Ba4GeP4", "space_group": "P-43n", "property": "electric field gradients and quadrupole couplings", "method": {"name": "r²SCAN+rVV10", "program": "dft", "known_error": "In our tests on 74 crystals, 83 quadrupole couplings of various elements lay typically 10% from the measured ones, and within 25% four times in five, though small ones can be far off."}, "notes": ["The gradients are for atoms at rest. Vzz is the tensor's principal value of largest size. A coupling is the size of eQVzz/h, for the isotope's tabulated quadrupole moment Q (Stone, IAEA, INDC(NDS)-0833, 2021). A site's number counts its element's sites in the structure's order.", "The remaining notes are on the crystal's structure and ground state.", "The gap in r²SCAN+rVV10 is typically 20 to 30% too narrow, by our tests."], "structure": {"cell": {"a": 13.096}, "sites": [["Ba", "8e", 0.1451, 0.1451, 0.1451], ["Ba", "24i", 0.0949, 0.3549, 0.8675], ["Ge", "2a", 0, 0, 0], ["Ge", "6c", 0.25, 0.5, 0], ["P", "8e", 0.3956, 0.3956, 0.3956], ["P", "24i", 0.1035, 0.3489, 0.6119]], "relaxed_in": "r²SCAN+rVV10", "starting_structure": "a calculated one from the Materials Project"}, "values": {"sites": {"Ba1": {"Vzz_1e21_V_per_m2": -3.48, "asymmetry": 0.0, "Vzz_axis": "along ⟨111⟩ (towards a neighbouring Ge)", "isotope": "137Ba", "quadrupole_coupling_size_MHz": 19.9, "highest_NQR_line_MHz": 9.93}, "Ba2": {"Vzz_1e21_V_per_m2": 2.4, "asymmetry": 0.32, "Vzz_axis": "at 31° to its shortest bond (to P)", "isotope": "137Ba", "quadrupole_coupling_size_MHz": 13.7, "highest_NQR_line_MHz": 6.95}, "Ge1": {"Vzz_1e21_V_per_m2": 0.0}, "Ge2": {"Vzz_1e21_V_per_m2": 0.33, "asymmetry": 0.0, "isotope": "73Ge", "quadrupole_coupling_size_MHz": 1.58, "highest_NQR_line_MHz": 0.263}, "P1": {"Vzz_1e21_V_per_m2": 8.81, "asymmetry": 0.0}, "P2": {"Vzz_1e21_V_per_m2": 9.13, "asymmetry": 0.04}}}, "ground_state": {"method": "r²SCAN+rVV10", "program": "dft", "energy_above_hull_meV_per_atom": 0, "magnetic_order": "none"}, "run_times": {"this_property": ["r²SCAN+rVV10 single point with electric field gradients (72 atoms, 3×3×3 k-mesh): 59 s on 16 vCPUs (AMD EPYC)."]}}